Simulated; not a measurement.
{"formula": "C18H36Cl4N8O6Pt", "space_group": "P-1", "property": "electric field gradients and quadrupole couplings", "method": {"name": "r²SCAN+rVV10", "program": "dft", "known_error": "In our tests on 74 crystals, 83 quadrupole couplings of various elements lay typically 10% from the measured ones, and within 25% four times in five, though small ones can be far off."}, "notes": ["The gradients are for atoms at rest. Vzz is the tensor's principal value of largest size. A coupling is the size of eQVzz/h, for the isotope's tabulated quadrupole moment Q (Stone, IAEA, INDC(NDS)-0833, 2021). A site's number counts its element's sites in the structure's order.", "Spin–orbit coupling is left out, which can move the gradients at and beside Pt. In our tests it moved some heavy elements' by next to nothing, and Bi's in Bi₂Se₃ by over half.", "Our tests had no ²H, and no ¹⁴N in a molecule. Where water or a CH₃, NH₃ or NH₄ group turns, a measured coupling is an average, and can be far smaller.", "The remaining notes are on the crystal's structure and ground state.", "In a crystal of molecules, the gap in r²SCAN+rVV10 was typically 35 to 45% narrower than by G₀W₀ in our tests."], "caution": "Some of these results are doubtful; see the notes after them.", "values": {"sites": {"N1": {"Vzz_1e21_V_per_m2": -7.85, "asymmetry": 0.14, "isotope": "14N", "quadrupole_coupling_size_MHz": 3.88, "highest_NQR_line_MHz": 3.05}, "N2": {"Vzz_1e21_V_per_m2": -2.7, "asymmetry": 0.84, "isotope": "14N", "quadrupole_coupling_size_MHz": 1.34, "highest_NQR_line_MHz": 1.28}, "N3": {"Vzz_1e21_V_per_m2": -11.9, "asymmetry": 0.37, "isotope": "14N", "quadrupole_coupling_size_MHz": 5.9, "highest_NQR_line_MHz": 4.97}, "N4": {"Vzz_1e21_V_per_m2": 11.7, "asymmetry": 0.8, "isotope": "14N", "quadrupole_coupling_size_MHz": 5.81, "highest_NQR_line_MHz": 5.52}, "H1": {"Vzz_1e21_V_per_m2": 2.71, "asymmetry": 0.06, "isotope": "2H", "quadrupole_coupling_size_MHz": 0.187, "highest_NQR_line_MHz": 0.143}, "H2": {"Vzz_1e21_V_per_m2": 2.76, "asymmetry": 0.07, "isotope": "2H", "quadrupole_coupling_size_MHz": 0.19, "highest_NQR_line_MHz": 0.146}, "H3": {"Vzz_1e21_V_per_m2": 2.56, "asymmetry": 0.08, "isotope": "2H", "quadrupole_coupling_size_MHz": 0.177, "highest_NQR_line_MHz": 0.136}, "H4": {"Vzz_1e21_V_per_m2": 2.84, "asymmetry": 0.02, "isotope": "2H", "quadrupole_coupling_size_MHz": 0.196, "highest_NQR_line_MHz": 0.148}, "H5": {"Vzz_1e21_V_per_m2": 2.72, "asymmetry": 0.03, "isotope": "2H", "quadrupole_coupling_size_MHz": 0.188, "highest_NQR_line_MHz": 0.143}, "H6": {"Vzz_1e21_V_per_m2": 2.81, "asymmetry": 0.08, "isotope": "2H", "quadrupole_coupling_size_MHz": 0.194, "highest_NQR_line_MHz": 0.149}, "H7": {"Vzz_1e21_V_per_m2": 2.79, "asymmetry": 0.03, "isotope": "2H", "quadrupole_coupling_size_MHz": 0.193, "highest_NQR_line_MHz": 0.146}, "H8": {"Vzz_1e21_V_per_m2": 3.36, "asymmetry": 0.11, "isotope": "2H", "quadrupole_coupling_size_MHz": 0.232, "highest_NQR_line_MHz": 0.181}, "H9": {"Vzz_1e21_V_per_m2": 2.8, "asymmetry": 0.07, "isotope": "2H", "quadrupole_coupling_size_MHz": 0.194, "highest_NQR_line_MHz": 0.148}, "H10": {"Vzz_1e21_V_per_m2": 2.74, "asymmetry": 0.03, "isotope": "2H", "quadrupole_coupling_size_MHz": 0.189, "highest_NQR_line_MHz": 0.143}, "H11": {"Vzz_1e21_V_per_m2": 2.78, "asymmetry": 0.02, "isotope": "2H", "quadrupole_coupling_size_MHz": 0.192, "highest_NQR_line_MHz": 0.145}, "H12": {"Vzz_1e21_V_per_m2": 2.37, "asymmetry": 0.21, "isotope": "2H", "quadrupole_coupling_size_MHz": 0.164, "highest_NQR_line_MHz": 0.131}, "H13": {"Vzz_1e21_V_per_m2": 2.78, "asymmetry": 0.04, "isotope": "2H", "quadrupole_coupling_size_MHz": 0.192, "highest_NQR_line_MHz": 0.146}, "H14": {"Vzz_1e21_V_per_m2": 2.86, "asymmetry": 0.02, "isotope": "2H", "quadrupole_coupling_size_MHz": 0.198, "highest_NQR_line_MHz": 0.149}, "H15": {"Vzz_1e21_V_per_m2": 2.7, "asymmetry": 0.06, "isotope": "2H", "quadrupole_coupling_size_MHz": 0.187, "highest_NQR_line_MHz": 0.143}, "H16": {"Vzz_1e21_V_per_m2": 2.82, "asymmetry": 0.08, "isotope": "2H", "quadrupole_coupling_size_MHz": 0.195, "highest_NQR_line_MHz": 0.15}, "H17": {"Vzz_1e21_V_per_m2": 2.72, "asymmetry": 0.04, "isotope": "2H", "quadrupole_coupling_size_MHz": 0.188, "highest_NQR_line_MHz": 0.143}, "H18": {"Vzz_1e21_V_per_m2": 2.7, "asymmetry": 0.08, "isotope": "2H", "quadrupole_coupling_size_MHz": 0.186, "highest_NQR_line_MHz": 0.143}, "Pt": {"Vzz_1e21_V_per_m2": null}, "C1": {"Vzz_1e21_V_per_m2": 3.42, "asymmetry": 0.6}, "C2": {"Vzz_1e21_V_per_m2": 3.1, "asymmetry": 0.09}, "C3": {"Vzz_1e21_V_per_m2": 1.36, "asymmetry": 0.49}, "C4": {"Vzz_1e21_V_per_m2": -3.9, "asymmetry": 0.5}, "C5": {"Vzz_1e21_V_per_m2": 1.05, "asymmetry": 0.42}, "C6": {"Vzz_1e21_V_per_m2": 1.54, "asymmetry": 0.43}, "C7": {"Vzz_1e21_V_per_m2": 3.36, "asymmetry": 0.02}, "C8": {"Vzz_1e21_V_per_m2": 3.45, "asymmetry": 0.18}, "C9": {"Vzz_1e21_V_per_m2": 1.9, "asymmetry": 0.07}, "O1": {"Vzz_1e21_V_per_m2": -13.0, "asymmetry": 0.52, "isotope": "17O", "quadrupole_coupling_size_MHz": 8.07, "highest_NQR_line_MHz": 2.31}, "O2": {"Vzz_1e21_V_per_m2": 19.5, "asymmetry": 0.43, "isotope": "17O", "quadrupole_coupling_size_MHz": 12.0, "highest_NQR_line_MHz": 3.49}, "O3": {"Vzz_1e21_V_per_m2": 17.9, "asymmetry": 0.62, "isotope": "17O", "quadrupole_coupling_size_MHz": 11.1, "highest_NQR_line_MHz": 3.12}, "Cl1": {"Vzz_1e21_V_per_m2": 28.5, "asymmetry": 0.04, "Vzz_axis": "towards a neighbouring Pt", "isotope": "35Cl", "quadrupole_coupling_size_MHz": 56.2, "highest_NQR_line_MHz": 28.1}, "Cl2": {"Vzz_1e21_V_per_m2": 28.2, "asymmetry": 0.05, "Vzz_axis": "towards a neighbouring Pt", "isotope": "35Cl", "quadrupole_coupling_size_MHz": 55.7, "highest_NQR_line_MHz": 27.9}}}, "structure": {"cell": {"a": 6.885, "b": 8, "c": 13.722, "alpha": 104.74, "beta": 98.55, "gamma": 95.78}, "sites": [["N", "2i", 0.1913, 0.4978, 0.7563], ["N", "2i", 0.2077, 0.9755, 0.1139], ["N", "2i", 0.323, 0.7871, 0.4631], ["N", "2i", 0.4233, 0.0234, 0.2904], ["H", "2i", -0.0305, 0.541, 0.393], ["H", "2i", -0.0475, 0.6151, 0.7051], ["H", "2i", 0.191, 0.3442, 0.8553], ["H", "2i", 0.1624, 1.0002, 0.5569], ["H", "2i", 0.1837, 0.0355, 0.6922], ["H", "2i", 0.1778, 0.6673, 0.6642], ["H", "2i", 0.2262, 0.183, 0.4264], ["H", "2i", 0.2132, 0.0673, 0.1814], ["H", "2i", 0.2749, 0.7174, 0.9666], ["H", "2i", 0.2943, 0.5953, 0.0578], ["H", "2i", 0.3164, 0.1864, 0.6443], ["H", "2i", 0.241, 0.6671, 0.3238], ["H", "2i", 0.363, 0.3543, 0.3959], ["H", "2i", 0.3568, 0.3669, 0.5259], ["H", "2i", 0.4315, 0.6986, 0.821], ["H", "2i", 0.4635, 0.4943, 0.8446], ["H", "2i", 0.5125, 0.7142, 0.0382], ["H", "2i", 0.478, 0.5222, 0.7222], ["Pt", "1a", 0, 0, 0], ["C", "2i", 0.0972, 0.3838, 0.7955], ["C", "2i", 0.0813, 0.563, 0.6783], ["C", "2i", 0.2623, 0.0478, 0.6303], ["C", "2i", 0.3287, 0.8658, 0.1214], ["C", "2i", 0.361, 0.2786, 0.4518], ["C", "2i", 0.3545, 0.7137, 0.0401], ["C", "2i", 0.4031, 0.5573, 0.7877], ["C", "2i", 0.4349, 0.9494, 0.632], ["C", "2i", 0.4605, 0.8129, 0.5427], ["O", "2i", 0.0813, 0.6768, 0.2311], ["O", "2i", 0.3535, 0.6657, 0.3794], ["O", "2i", 0.4523, 0.8823, 0.2097], ["Cl", "2i", 0.1219, 0.2974, 0.0578], ["Cl", "2i", 0.2091, 0.9672, 0.8802]], "relaxed_in": "r²SCAN+rVV10", "starting_structure": "a measured one from the Crystallography Open Database"}, "ground_state": {"method": "r²SCAN+rVV10", "program": "dft", "energy_above_hull_meV_per_atom": 299, "magnetic_order": "none"}, "notes_on_the_results": {"notes": ["In 10²¹ V/m², Vzz comes out as −20.2 (asymmetry 0.12) at Pt. That isn't given as a value, since it's what is left of large parts that cancel, on which our codes have disagreed.", "By Löwdin's projections, Cl1's p orbital along the axis of Vzz holds 1.51 electrons, and the two across it 1.97 each on average; Cl2's p orbital along the axis of Vzz holds 1.51 electrons, and the two across it 1.97 each on average. These counts move charge from anions to cations, so they compare only between sites with like neighbours, and to about 0.03 electron. In our tests such counts followed large changes of a gradient, but not always those of about 10%.", "Where the asymmetry is near 1, Vzz's sign and axis say little.", "The remaining notes are on the crystal's structure and ground state.", "The crystal's relaxation moved far from the starting structure.", "Its volume ends 8% smaller than in the measured structure from which it began. The calculation leaves out thermal and zero-point expansion."]}, "run_times": {"this_property": ["r²SCAN+rVV10 single point with electric field gradients (73 atoms, 72 k-points): 49 s on 16 vCPUs (Intel Xeon).", "r²SCAN+rVV10 single point (73 atoms, 72 k-points): 73 s on 16 vCPUs (Intel Xeon).", "Together these used 33 vCPU-minutes."]}}